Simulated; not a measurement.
{"formula": "TlH2AsO4", "space_group": "Fdd2", "property": "relaxed structure and formation energy", "method": {"name": "r²SCAN", "program": "our DFT code", "known_error": "On oxides and halides in our tests, it missed measured formation enthalpies by 0.07 eV per atom and volumes by 1% on average. Its competing phases and elements may have used any of our builds. Put on one zero, their energies agreed within 0.13 meV per atom in nine of ten, but about one magnetic run in fifty ended in another state."}, "notes": ["A learned potential took the relaxation's first steps, and DFT finished it. No distortion of lower symmetry was looked for, except any that an order of spins or orbitals brings, so the crystal may be unstable against one.", "The values with spin–orbit coupling rest on a further run, with no atom moved. All the others leave it out. In our tests on six compounds, our DFT code and VASP differed by 0.01 eV per atom on average in the coupling's effect on the formation energy.", "The hull is built from a list of measured and predicted phases of these elements, in the same method. Most of those were relaxed by a learned potential and then loosely by DFT, which in a few left the potential's cell as it was.", "Without spin–orbit coupling, which lowers free atoms of Tl, Pb, Bi and Po, the cohesive energy is too high.", "The formation energy leaves out zero-point energy, which matters with so much hydrogen.", "A label such as O1 counts that element's sites, in the structure's order.", "Our list of phases has no other structure of this formula, so none was compared.", "The gap in r²SCAN is typically 20 to 30% too narrow, by our tests.", "With spin–orbit coupling a gap in r²SCAN is usually too narrow, so it needn't be nearer the real one than the gap without."], "structure": {"cell": {"a": 10.875, "b": 11.177, "c": 7.481}, "sites": [["Tl", "8a", 0, 0, 0], ["H", "16b", 0.0644, 0.2176, 0.6454], ["As", "8a", 0, 0, 0.5325], ["O", "16b", 0.0349, 0.3786, 0.1513], ["O", "16b", 0.1216, 0.0349, 0.3924]], "relaxed_in": "r²SCAN", "before_relaxation": {"source": "a guess, made by putting other elements into another crystal's structure, and relaxing or resizing it with learned potentials", "space_group": "Fdd2", "cell": {"a": 11.041, "b": 11.044, "c": 7.446}, "sites": [["Tl", "8a", 0, 0, 0], ["H", "16b", 0.066, 0.2183, 0.6437], ["As", "8a", 0, 0, 0.5309], ["O", "16b", 0.0338, 0.3768, 0.1499], ["O", "16b", 0.1195, 0.0351, 0.3894]]}}, "values": {"formation_energy_eV_per_atom": -1.179, "energy_above_hull_meV_per_atom": 0, "cohesive_energy_eV_per_atom": 3.8, "band_gap_eV": 4.6, "gap_is_direct": false, "least_direct_gap_eV": 4.69, "density_g_per_cm3": 5.04, "volume_Å3_per_atom": 14.21, "magnetic_order": "none", "formation_energy_with_spin_orbit_eV_per_atom": -1.154, "band_gap_with_spin_orbit_eV": 4.44, "least_direct_gap_with_spin_orbit_eV": 4.51, "dimensions_of_bonding": 3, "is_polar": true, "nearest_neighbours_Å": {"H–O": 1.03, "As–O": 1.67, "Tl–O": 2.84}, "neighbours": {"Tl": "8 O at 2.84 to 3.24 Å", "H": "1 O at 1.03 Å, facing 1 O at 1.52 Å (O–H···O 178°)", "As": "4 O (2 at 1.67 and 2 at 1.73 Å) [AsO₄ tetrahedron, angles 106 to 115°]", "O1": "1 H at 1.52 Å (bonded to another atom), 1 As at 1.67 Å and 2 Tl at 2.84 and 2.96 Å", "O2": "1 H at 1.03 Å, 1 As at 1.73 Å and 2 Tl at 2.98 and 3.24 Å"}, "shortest_distances_of_other_pairs_Å": {"Tl–As": 3.5}, "lowest_mixture_of_other_formulas": [{"formula": "TlAsO3", "space_group": "R-3", "share_of_atoms": 0.625, "formation_energy_eV_per_atom": -1.251, "structure_is_by_analogy": true}, {"formula": "H2O", "space_group": "Cmc2_1", "share_of_atoms": 0.375, "formation_energy_eV_per_atom": -1.045, "structure_is_from": "the Materials Project"}], "energy_above_that_mixture_meV_per_atom": -5}, "notes_on_the_results": {"notes": ["Through its 8 O, Tl shares edges with 4 Tl and 2 As, and corners with 4 As. Through its 4 O, As shares edges with 2 Tl, and corners with 4 Tl.", "The formation energy is relative to hcp Tl, H₂ molecules, black As (not its usual form) and O₂ molecules.", "The relaxed crystal is itself among the listed phases, one built by analogy with a form of KH₂AsO₄.", "No moments survive from a start with parallel spins.", "The band gap is indirect, from a point near k = (0.88, 0, 0) to a point near k = (0.63, 0.05, 0.54). The least direct gap lies at a point near k = (0.18, 0.69, 0.56). Here k is in the reciprocal axes of the conventional cell."]}, "run_times": {"relaxation_and_ground_state": ["The learned potential PET-MAD, first guess at the structure, which DFT may not use (16 atoms): 13 s on 4 vCPUs (AMD EPYC).", "Our DFT code, r²SCAN single point, 2 runs (16 atoms): 5 s (3×3×3 k-mesh) and 18 s (36 k-points, spin-polarised) on 4 vCPUs (Intel Xeon).", "Our DFT code, r²SCAN relaxation (16 atoms, 36 k-points, 9 steps): 30 s on 4 vCPUs (Intel Xeon).", "Our DFT code, r²SCAN relaxation (16 atoms, 192 k-points, 2 steps): 10 s on 16 vCPUs (Intel Xeon).", "Our DFT code, r²SCAN single point with band energies, 4 runs (16 atoms, 36 k-points): from 11 s (bands at 15 k-points) to 32 s (bands at 58 k-points) on 4 vCPUs (Intel Xeon), summing to 90 s.", "Our DFT code, r²SCAN+SOC single point with band energies, 2 runs (16 atoms, 3×3×3 k-mesh): 12 s (with a search for the band edges over many further k-points) and 13 s (bands at 12 k-points) on 16 vCPUs (Intel Xeon).", "Together these used 20 vCPU-minutes."]}}